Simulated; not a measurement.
{"formula": "LaInSe2", "space_group": "Amm2", "property": "infrared spectrum", "method": {"name": "r²SCAN+rVV10, from the harmonic vibrations at Γ and the Born charges, with the response to a field in r²SCAN", "program": "dft", "known_error": "In our tests of r²SCAN on 200 measured infrared and Raman lines of 41 crystals, half of the frequencies were within 1.6% and nine in ten within 7%, soft ones worst, but no intensity was compared with a measurement."}, "notes": ["Only a few kinds of bond are examined in naming a mode's motion, so it may also stretch others.", "The lines are at their harmonic, transverse frequencies, and a negative one is imaginary. Stability away from Γ wasn't calculated. Intensities are areas, averaged over directions and for a mole of the formula as it's written. A relative one has the largest as 100. Brackets give the direction of the field that is absorbed. Only the main shares of the kinetic energy are given."], "caution": "Some of these results are doubtful; see the notes after them.", "structure": {"cell": {"a": 4.424, "b": 4.167, "c": 11.365}, "sites": [["La", "2a", 0, 0, 0], ["In", "2b", 0.5, 0, 0.2112], ["Se", "2a", 0, 0, 0.7139], ["Se", "2b", 0.5, 0, 0.4428]], "relaxed_in": "r²SCAN+rVV10", "starting_structure": "a calculated one from the Alexandria database"}, "values": {"infrared_active_lines": 9, "strongest_line_cm-1": null}, "ground_state": {"method": "r²SCAN+rVV10", "program": "dft", "energy_above_hull_meV_per_atom": 22, "magnetic_order": "none"}, "notes_on_the_results": {"notes": ["In r²SCAN+rVV10 the gap is only 0.17 eV, under the 0.3 eV that we ask of an infrared spectrum. So the spectrum's numbers are only as calculated, and the instability is unsure too. None but the number of lines counts as a value.", "By symmetry, the optical modes are 3A1 + 3B1 + 3B2, seen in both Raman and infrared spectra.", "The Born charges, as means over directions and each element's atoms, are 3.91 for La, 2.90 for In and −3.40 for Se. A line's dipole needn't follow from the mean Born charges, since their principal values run from 2.03 to 3.75 for In and from −4.52 to −2.62 for Se.", "An imaginary frequency means that in r²SCAN+rVV10 the crystal would distort along that vibration. Moving the atoms along the vibration at 20i cm⁻¹ would lower the space group to Pm.", "The remaining notes are on the crystal's structure and ground state.", "In r²SCAN+rVV10, a gap as narrow as this crystal's is often half the real one, or less."]}, "run_times": {"this_property": ["r²SCAN+rVV10 finite-difference Γ-point phonons with their ground state, 2 runs (4 atoms): 78 s (420 k-points) and 2.9 min (1,440 k-points) on 16 vCPUs (Intel Xeon).", "r²SCAN DFPT permittivity and Born charges with their ground state (4 atoms, 420 k-points, further k-points of its own for the field's response): 45 s on 16 vCPUs (AMD EPYC).", "Together these used 79 vCPU-minutes."]}}